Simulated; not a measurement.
{"formula": "Sc2Rh3Zn2", "space_group": "C2/m", "property": "plasma frequency and Fermi velocity", "method": {"name": "r²SCAN", "program": "The DFT code and BoltzTraP2 26.3.1", "known_error": "In our tests on 28 metals, its plasma frequencies missed the measured ones by 13% in the median and were mostly too high, most of all in the magnets Fe and FeSn, at 1.7 and 2.6 times the measured."}, "notes": ["BoltzTraP2 interpolated the bands from 1397 irreducible k-points. The sums over the Fermi surface are at 300 K, without spin–orbit coupling. The plasma frequency is Drude's, unscreened. All electrons are taken to have one mean free path λ, which isn't calculated. Correlations that make electrons heavier are left out."], "structure": {"cell": {"a": 7.693, "b": 4.431, "c": 7.321, "beta": 118.86}, "sites": [["Sc", "4i", 0.2584, 0, 0.8392], ["Rh", "2a", 0, 0, 0], ["Rh", "4i", 0.4632, 0, 0.2807], ["Zn", "4i", 0.1831, 0, 0.3984]], "relaxed_in": "r²SCAN", "starting_structure": "a calculated one from the Alexandria database"}, "values": {"plasma_frequency_eV": 4.05, "rms_fermi_velocity_1e5_m_per_s": 4.87, "resistivity_times_mean_free_path_1e-16_ohm_m2": 15.6, "lowest_plasma_frequency_eV": 3.49, "highest_plasma_frequency_eV": 4.9, "resistivity_times_mean_free_path_along_best_axis_1e-16_ohm_m2": 11.1, "resistivity_times_mean_free_path_along_worst_axis_1e-16_ohm_m2": 19.6}, "ground_state": {"method": "r²SCAN", "program": "dft", "energy_above_hull_meV_per_atom": 91, "magnetic_order": "none"}, "notes_on_the_results": {"notes": ["The plasma frequency is 4.90 eV at 16° from the normal to the bc plane, 3.60 at 16° from c and 3.49 along b, with a root mean square of 4.05. On their own k-mesh, these sums have 0.41 states per eV and atom at the Fermi level.", "The resistivity times λ is 11.1 × 10⁻¹⁶ Ω m² at 17° from the normal to the bc plane and 19.6 across that direction, with a harmonic mean of 15.6."]}, "run_times": {"this_property": ["r²SCAN single point with band energies, 5 runs (7 atoms, 405 k-points): from 6 s (bands at 320 k-points) to 15 s (bands at 1,397 k-points) on 16 vCPUs (AMD EPYC), summing to 49 s.", "BoltzTraP2, band interpolation and Boltzmann transport, 3 runs (7 atoms, 4 bands): from 3 s (184 irreducible k-points) to 8 s (1,397 irreducible k-points) on 4 vCPUs (AMD EPYC), summing to 14 s.", "Together these used 14 vCPU-minutes."]}}